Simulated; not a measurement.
{"material": "Pd(001) on YF₃(010) (β-YF₃ structure)", "family": "metal films on oxides and halides", "design": {"metal": "Pd(001)", "substrate": "YF3(010)"}, "interface": "Pd(001) on YF₃(010) (β-YF₃ structure)", "metal_structure": "fcc", "model": "A clean film on a clean face, at 0 K. It is strained to a common cell with at least six of its atoms to a layer, and never to a smaller one or a multiple of that, even where the two lattices match, so it usually meets the face at many different sites. The work of adhesion is the work to part them, or twice the metal's surface energy if that is less. The contact angle follows from it by the Young–Dupré equation.", "method": "r²SCAN+rVV10 with PAW at 450 eV, in the DFT code. The learned potential PET-MAD searched for the face's reconstruction and the film's placing, and DFT relaxed the lowest that it found, with the ceramic's lower half held and the film's outer layers rigid. There is no dipole correction. Each material's crystal and surface energy, and an insulator's band edges, were calculated once beforehand, and aren't among this design's timed runs.", "check_against_measurements": {"summary": "The work of adhesion was compared with published wetting, mostly read at second hand (Harding 1970, Ogino 1973, Li 1992, Gladkikh 2015, and others). Nearly all is of liquid drops, whose works were divided by 0.78, the median ratio of the liquids' measured tensions to the calculated surface energies. On 46 pairs, changes were 0.73 J/m² off, against 0.84 for predicting none, but changes of substrate alone were no better than predicting none, and Fe, Co and Ni on silica came out about 1 J/m² too low. So the least change is supported only for a change of metal. A single contact angle, fitted to all pairs, does better, at 0.60. Pairs that reacted in the laboratory were left out, though some are allowed here, such as Ti on MgO. The angle was not scored, and the height and the barrier are unchecked. Three pairs that were found later, on Y₂O₃ and BaTiO₃, were missed by 0.4 to 0.6 J/m², and leave those figures nearly as they are. Only 16 of the listed crystals were compared, so the rest are unchecked, as are films of Sb, Bi and compounds.", "properties": {"work of adhesion": {"bar": "missed, with an error in a change of 0.73 J/m² where at most 0.45 was allowed, and 73% of signs right where 80% were needed", "least_change_taken_as_resolved": "0.8 J/m²"}}, "failed": {"a work of adhesion's change between two substrates": "an error in a change of 0.68 J/m², against a bar of 0.45 and 0.60 for predicting no change"}}, "known_limit": "The work to part is the strained film's, while the metal's surface energy is the unstrained one. The contact angle, the cap on the work of adhesion and any interface energy therefore mix the two, and may be biased where the strain changes the film's area by over 5%, as it does in this cell. The size of that bias wasn't calculated.", "work_of_adhesion_J_per_m2": 0.52, "work_to_part_J_per_m2": 0.52, "work_to_part_before_sides_relax_J_per_m2": 0.55, "work_to_part_by_PET_MAD_J_per_m2": 0.27, "given_back_as_sides_relax_J_per_m2": {"film": 0.01, "ceramic": 0.02}, "contact_angle_degrees": 139, "metal_surface_energy_J_per_m2": 2.1, "ceramic_surface_energy_mean_of_both_faces_J_per_m2": 0.81, "first_layer_above_highest_ceramic_atom_angstrom": 2.22, "first_layer_to_nearest_ceramic_atom": {"Pd–F": {"least_angstrom": 2.45, "mean_angstrom": 2.68, "film_atoms": 10, "film_atoms_near_the_least": 8, "near_means_within_angstrom": 0.35}, "Pd–Y": {"least_angstrom": 3.53, "mean_angstrom": 3.78, "film_atoms": 10, "film_atoms_near_the_least": 7, "near_means_within_angstrom": 0.35}}, "in_the_top_angstrom_of_a_cell_of_the_bare_face": "2 F", "area_angstrom2": 83.0, "film_principal_strains": [0.0597, 0.0343], "angle_as_laid_between_film_shortest_in_plane_bond_and_face_shortest_repeat_degrees": 26.0, "k_mesh": [4, 2, 1], "electron_barrier_with_HSE06_edges_eV": 4.2, "ceramic_HSE06_gap_on_its_mesh_eV": 10.32, "barrier_range_over_the_middle_atoms_eV": 0.05, "barrier_definition": "The bulk's HSE06 conduction edge, lined up on the electrostatic potential at the slab's middle atoms, less the slab's r²SCAN+rVV10 Fermi level. The range is the span of those atoms' line-ups. That span is between single sites of a thin, relaxed slab, and isn't the mean's error. In 173 test designs the innermost atoms alone moved the mean by at most about 0.25 eV.", "bulk_HSE06_and_r2SCAN_edges_seconds_on_16_CPUs": 31, "crystals": ["YF₃ is indexed in Pnma, with a = 6.364 Å, b = 6.838 Å, c = 4.347 Å, as DFT relaxed it. It started from the Crystallography Open Database's entry 4124705, which PET-MAD relaxed first."], "structure_relaxed_by_PET_MAD": {"cell_angstrom": [[0.0, 6.364, 0.0], [-13.041, 0.0, 0.0], [0.0, 0.0, 31.624]], "elements": ["F", "F", "F", "F", "F", "F", "Y", "Y", "Y", "Y", "Y", "Y", "F", "F", "F", "F", "F", "F", "F", "F", "F", "F", "F", "F", "F", "F", "F", "F", "F", "F", "Y", "Y", "Y", "Y", "Y", "Y", "F", "F", "F", "F", "F", "F", "F", "F", "F", "F", "F", "F", "F", "F", "F", "F", "F", "F", "Y", "Y", "Y", "Y", "Y", "Y", "F", "F", "F", "F", "F", "F", "F", "F", "F", "F", "F", "F", "F", "F", "F", "F", "F", "F", "Y", "Y", "Y", "Y", "Y", "Y", "F", "F", "F", "F", "F", "F", "F", "F", "F", "F", "F", "F", "Pd", "Pd", "Pd", "Pd", "Pd", "Pd", "Pd", "Pd", "Pd", "Pd", "Pd", "Pd", "Pd", "Pd", "Pd", "Pd", "Pd", "Pd", "Pd", "Pd", "Pd", "Pd", "Pd", "Pd", "Pd", "Pd", "Pd", "Pd", "Pd", "Pd", "Pd", "Pd", "Pd", "Pd", "Pd", "Pd", "Pd", "Pd", "Pd", "Pd"], "positions_angstrom": [[-4.954, 1.011, 5.5], [-0.607, 1.011, 5.5], [-9.301, 1.011, 5.5], [-5.917, 4.194, 5.5], [-1.57, 4.194, 5.5], [-10.264, 4.194, 5.5], [-4.697, 5.563, 6.757], [-0.35, 5.563, 6.757], [-9.043, 5.563, 6.757], [-6.174, 2.38, 6.757], [-1.827, 2.38, 6.757], [-10.521, 2.38, 6.757], [-8.242, 3.318, 6.714], [-3.895, 3.318, 6.714], [-12.589, 3.318, 6.714], [-6.976, 0.136, 6.714], [-2.629, 0.136, 6.714], [-11.323, 0.136, 6.714], [-5.964, 4.236, 8.074], [-1.617, 4.236, 8.074], [-10.311, 4.236, 8.074], [-4.906, 1.054, 8.074], [-0.559, 1.054, 8.074], [-9.253, 1.054, 8.074], [-7.05, 2.139, 8.891], [-2.703, 2.139, 8.891], [-11.397, 2.139, 8.891], [-8.167, 5.321, 8.892], [-3.82, 5.321, 8.892], [-12.514, 5.321, 8.892], [-8.412, 0.831, 10.19], [-4.065, 0.831, 10.19], [-12.759, 0.831, 10.19], [-6.803, 4.013, 10.19], [-2.457, 4.013, 10.19], [-11.15, 4.013, 10.19], [-4.725, 3.042, 10.198], [-0.378, 3.042, 10.198], [-9.072, 3.042, 10.198], [-6.144, 6.225, 10.198], [-1.797, 6.225, 10.198], [-10.491, 6.225, 10.198], [-8.18, 5.308, 11.468], [-3.833, 5.308, 11.468], [-12.527, 5.308, 11.468], [-7.034, 2.126, 11.468], [-2.687, 2.126, 11.468], [-11.381, 2.126, 11.468], [-4.851, 1.046, 12.377], [-0.504, 1.048, 12.38], [-9.198, 1.047, 12.378], [-6.015, 4.227, 12.376], [-1.669, 4.228, 12.38], [-10.363, 4.226, 12.377], [-4.612, 5.509, 13.621], [-0.268, 5.512, 13.626], [-8.962, 5.51, 13.62], [-6.26, 2.326, 13.62], [-1.91, 2.329, 13.627], [-10.607, 2.326, 13.624], [-8.323, 3.301, 13.65], [-3.975, 3.301, 13.65], [-12.669, 3.302, 13.654], [-6.893, 0.116, 13.648], [-2.546, 0.119, 13.652], [-11.241, 0.116, 13.648], [-5.993, 4.207, 14.952], [-1.645, 4.21, 14.962], [-10.342, 4.205, 14.953], [-4.877, 1.028, 14.953], [-0.534, 1.029, 14.962], [-9.231, 1.024, 14.957], [-7.072, 2.112, 15.791], [-2.725, 2.124, 15.799], [-11.416, 2.111, 15.802], [-8.157, 5.3, 15.792], [-3.803, 5.302, 15.8], [-12.5, 5.304, 15.8], [-8.397, 0.803, 17.086], [-4.047, 0.813, 17.074], [-12.736, 0.808, 17.095], [-6.839, 3.989, 17.067], [-2.483, 3.995, 17.089], [-11.183, 3.986, 17.073], [-4.778, 3.049, 17.17], [-0.429, 3.033, 17.163], [-9.124, 3.032, 17.162], [-6.096, 6.216, 17.157], [-1.749, 6.224, 17.167], [-10.452, 6.215, 17.168], [-8.13, 5.32, 18.359], [-3.777, 5.347, 18.375], [-12.49, 5.312, 18.363], [-7.085, 2.139, 18.348], [-2.753, 2.145, 18.366], [-11.432, 2.16, 18.38], [-15.431, 6.621, 20.593], [-14.164, 4.081, 20.605], [-12.874, 7.885, 20.593], [-18.094, 5.35, 20.556], [-16.773, 9.194, 20.572], [-21.95, 6.691, 20.596], [-20.635, 4.085, 20.599], [-19.302, 7.884, 20.56], [-24.5, 5.374, 20.565], [-23.225, 9.207, 20.565], [-14.796, 8.539, 22.387], [-13.476, 5.992, 22.385], [-12.174, 3.455, 22.374], [-17.404, 7.27, 22.382], [-16.102, 4.73, 22.388], [-21.301, 8.555, 22.392], [-19.991, 6.0, 22.386], [-18.69, 3.449, 22.388], [-23.913, 7.284, 22.381], [-22.619, 4.732, 22.38], [-15.439, 6.637, 24.178], [-14.135, 4.091, 24.178], [-12.831, 7.91, 24.178], [-18.047, 5.364, 24.178], [-16.743, 9.183, 24.178], [-21.96, 6.637, 24.178], [-20.656, 4.091, 24.178], [-19.352, 7.91, 24.178], [-24.568, 5.364, 24.178], [-23.264, 9.183, 24.178], [-14.787, 8.546, 26.124], [-13.483, 6.0, 26.124], [-12.179, 3.455, 26.124], [-17.395, 7.273, 26.124], [-16.091, 4.728, 26.124], [-21.308, 8.546, 26.124], [-20.004, 6.0, 26.124], [-18.7, 3.455, 26.124], [-23.916, 7.273, 26.124], [-22.612, 4.728, 26.124]]}, "structure_relaxed_by_DFT": {"cell_angstrom": [[0.0, 6.364, 0.0], [-13.041, 0.0, 0.0], [0.0, 0.0, 31.624]], "elements": ["F", "F", "F", "F", "F", "F", "Y", "Y", "Y", "Y", "Y", "Y", "F", "F", "F", "F", "F", "F", "F", "F", "F", "F", "F", "F", "F", "F", "F", "F", "F", "F", "Y", "Y", "Y", "Y", "Y", "Y", "F", "F", "F", "F", "F", "F", "F", "F", "F", "F", "F", "F", "F", "F", "F", "F", "F", "F", "Y", "Y", "Y", "Y", "Y", "Y", "F", "F", "F", "F", "F", "F", "F", "F", "F", "F", "F", "F", "F", "F", "F", "F", "F", "F", "Y", "Y", "Y", "Y", "Y", "Y", "F", "F", "F", "F", "F", "F", "F", "F", "F", "F", "F", "F", "Pd", "Pd", "Pd", "Pd", "Pd", "Pd", "Pd", "Pd", "Pd", "Pd", "Pd", "Pd", "Pd", "Pd", "Pd", "Pd", "Pd", "Pd", "Pd", "Pd", "Pd", "Pd", "Pd", "Pd", "Pd", "Pd", "Pd", "Pd", "Pd", "Pd", "Pd", "Pd", "Pd", "Pd", "Pd", "Pd", "Pd", "Pd", "Pd", "Pd"], "positions_angstrom": [[-4.954, 1.011, 5.5], [-0.607, 1.011, 5.5], [-9.301, 1.011, 5.5], [-5.917, 4.194, 5.5], [-1.57, 4.194, 5.5], [-10.264, 4.194, 5.5], [-4.697, 5.563, 6.757], [-0.35, 5.563, 6.757], [-9.043, 5.563, 6.757], [-6.174, 2.38, 6.757], [-1.827, 2.38, 6.757], [-10.521, 2.38, 6.757], [-8.242, 3.318, 6.714], [-3.895, 3.318, 6.714], [-12.589, 3.318, 6.714], [-6.976, 0.136, 6.714], [-2.629, 0.136, 6.714], [-11.323, 0.136, 6.714], [-5.964, 4.236, 8.074], [-1.617, 4.236, 8.074], [-10.311, 4.236, 8.074], [-4.906, 1.054, 8.074], [-0.559, 1.054, 8.074], [-9.253, 1.054, 8.074], [-7.05, 2.139, 8.891], [-2.703, 2.139, 8.891], [-11.397, 2.139, 8.891], [-8.167, 5.321, 8.892], [-3.82, 5.321, 8.892], [-12.514, 5.321, 8.892], [-8.412, 0.831, 10.19], [-4.065, 0.831, 10.19], [-12.759, 0.831, 10.19], [-6.803, 4.013, 10.19], [-2.457, 4.013, 10.19], [-11.15, 4.013, 10.19], [-4.725, 3.042, 10.198], [-0.378, 3.042, 10.198], [-9.072, 3.042, 10.198], [-6.144, 6.225, 10.198], [-1.797, 6.225, 10.198], [-10.491, 6.225, 10.198], [-8.18, 5.308, 11.468], [-3.833, 5.308, 11.468], [-12.527, 5.308, 11.468], [-7.034, 2.126, 11.468], [-2.687, 2.126, 11.468], [-11.381, 2.126, 11.468], [-4.858, 1.054, 12.34], [-0.509, 1.056, 12.345], [-9.205, 1.056, 12.342], [-6.013, 4.238, 12.339], [-1.666, 4.239, 12.345], [-10.361, 4.236, 12.342], [-4.626, 5.528, 13.612], [-0.281, 5.532, 13.62], [-8.976, 5.53, 13.613], [-6.248, 2.348, 13.611], [-1.897, 2.35, 13.619], [-10.595, 2.346, 13.618], [-8.322, 3.319, 13.607], [-3.973, 3.319, 13.607], [-12.668, 3.319, 13.613], [-6.901, 0.136, 13.607], [-2.553, 0.139, 13.61], [-11.247, 0.135, 13.61], [-5.993, 4.225, 14.912], [-1.644, 4.226, 14.924], [-10.34, 4.221, 14.918], [-4.884, 1.044, 14.911], [-0.538, 1.042, 14.924], [-9.236, 1.039, 14.919], [-7.082, 2.125, 15.729], [-2.735, 2.135, 15.74], [-11.428, 2.126, 15.746], [-8.15, 5.307, 15.732], [-3.796, 5.313, 15.738], [-12.492, 5.31, 15.744], [-8.395, 0.802, 17.056], [-4.055, 0.816, 17.037], [-12.738, 0.808, 17.07], [-6.839, 3.99, 17.042], [-2.488, 3.997, 17.066], [-11.18, 3.988, 17.053], [-4.775, 3.056, 17.089], [-0.436, 3.032, 17.099], [-9.12, 3.028, 17.096], [-6.108, 6.214, 17.082], [-1.756, 6.223, 17.098], [-10.46, 6.222, 17.101], [-8.164, 5.308, 18.266], [-3.809, 5.351, 18.281], [-12.507, 5.3, 18.281], [-7.049, 2.124, 18.253], [-2.753, 2.134, 18.277], [-11.422, 2.15, 18.293], [-15.395, 6.611, 20.531], [-14.167, 4.071, 20.53], [-12.872, 7.888, 20.524], [-18.093, 5.34, 20.492], [-16.77, 9.189, 20.516], [-21.959, 6.681, 20.526], [-20.626, 4.08, 20.533], [-19.29, 7.877, 20.49], [-24.486, 5.367, 20.499], [-23.201, 9.207, 20.505], [-14.793, 8.534, 22.309], [-13.463, 5.985, 22.304], [-12.163, 3.454, 22.285], [-17.397, 7.259, 22.3], [-16.1, 4.724, 22.307], [-21.284, 8.549, 22.309], [-19.984, 5.999, 22.304], [-18.688, 3.443, 22.313], [-23.905, 7.282, 22.3], [-22.605, 4.731, 22.309], [-15.432, 6.633, 24.072], [-14.128, 4.088, 24.072], [-12.824, 7.906, 24.072], [-18.04, 5.36, 24.072], [-16.736, 9.179, 24.072], [-21.952, 6.633, 24.072], [-20.648, 4.088, 24.072], [-19.344, 7.906, 24.072], [-24.56, 5.36, 24.072], [-23.256, 9.179, 24.072], [-14.78, 8.543, 26.018], [-13.476, 5.997, 26.018], [-12.172, 3.451, 26.018], [-17.388, 7.27, 26.018], [-16.084, 4.724, 26.018], [-21.3, 8.543, 26.018], [-19.996, 5.997, 26.018], [-18.692, 3.451, 26.018], [-23.908, 7.27, 26.018], [-22.604, 4.724, 26.018]]}, "run_times": ["search of a film's placings with PET-MAD (136 atoms): 38 s on 16 vCPUs (Intel Xeon).", "r²SCAN+rVV10 relaxation of a slab, 5 runs (40 to 136 atoms): 43 to 521 s each on 16 vCPUs (AMD EPYC).", "r²SCAN+rVV10 levels of a slab (136 atoms): 127 s on 16 vCPUs (Intel Xeon)."]}